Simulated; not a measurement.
{"formula": "MgVRh4Ga2", "space_group": "P4/mmm", "property": "magnetic moments under pressure", "method": {"name": "r²SCAN, from cells of slightly less and more volume with the shape and atoms relaxed, at 0 K", "program": "dft", "known_error": "In our tests of r²SCAN on three strongly magnetic metals, the net moment's fall with pressure was within 12% of the measured one in two of them, but three times too small in YFe₂, and in 29 crystals whose d ln m/d ln V was 1 or more, another meta-GGA found no magnetic order in half, and typically differed by a factor of two in the rest."}, "notes": ["The remaining notes are on the crystal's structure and ground state.", "r²SCAN can give a metal moments that are too large, or that the real one lacks, and can choose the wrong order."], "caution": "Some of these results are doubtful; see the notes after them.", "structure": {"cell": {"a": 4.276, "c": 6.016}, "sites": [["Mg", "1a", 0, 0, 0], ["V", "1d", 0.5, 0.5, 0.5], ["Rh", "4i", 0, 0.5, 0.2562], ["Ga", "1b", 0, 0, 0.5], ["Ga", "1c", 0.5, 0.5, 0]], "relaxed_in": "r²SCAN", "starting_structure": "a calculated one from the Open Quantum Materials Database"}, "values": {"log_moment_slope_with_log_volume": 1.44, "hydrostatic_bulk_modulus_GPa": 194}, "ground_state": {"method": "r²SCAN", "program": "dft", "energy_above_hull_meV_per_atom": 0, "magnetic_order": "antiferromagnetic"}, "notes_on_the_results": {"notes": ["With 2% less and more volume (steps of 0.02 in ln V), and the shape and atoms relaxed, in the same magnetic order, the pressure changes by +4.08 and −3.70 GPa, which is a bulk modulus of 194 GPa. Each 1% of volume changes a by 0.33% and c by 0.35%.", "The integral of the spin density's size, which is 0.19 μB per atom, changes by −2.83% when squeezed and by +2.94% when stretched, so d ln m/d ln V is 1.44.", "Its elastic constants didn't settle whether the structure is mechanically stable, and these results are for it with its symmetry kept."]}, "run_times": {"this_property": ["r²SCAN relaxation in a fixed cell, 7 runs (16 atoms, 392 k-points, spin-polarised): from 20 s (1 step) to 49 s (3 steps) on 16 vCPUs (Intel Xeon), summing to 4.0 min."]}}